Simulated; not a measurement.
{"formula": "DySCl", "space_group": "P2_1/c", "property": "band gap", "method": {"name": "HSE06, without phonons or spin–orbit coupling", "program": "our DFT code", "known_error": "In our tests on six semiconductors with 4f electrons in the core, HSE06's gap was narrower than the measured one, mostly an edge of absorption, by 0.35 eV on average and by up to 0.6."}, "notes": ["HSE06's band edges were sought on its k-mesh, at points where the ground state's bands lie at or near their edges, and where its own levels pointed to a narrower gap. So a place that symmetry doesn't fix is usually taken from those bands, and is only rough.", "Real 4f levels can lie within the gap, and absorb light below it.", "Coordinates of k are in the reciprocal axes of the conventional cell.", "The remaining notes are on the crystal's structure and ground state.", "Dy is calculated as trivalent, with its 4f electrons held in the core, so their moment and levels are left out. Its PAW file is pslibrary's, regenerated with an added f projector that was set by agreement with VASP."], "values": {"band_gap_eV": 3.76, "gap_type": "indirect", "valence_top_at": "near k = (0, 0.42, 0)", "conduction_bottom_at": "zone-boundary point k = (0.5, 0, 0)", "least_direct_gap_eV": 3.86, "least_direct_gap_at": "zone-boundary point k = (0.5, 0, 0)"}, "structure": {"cell": {"a": 6.625, "b": 6.656, "c": 6.798, "beta": 100.98}, "sites": [["Dy", "4e", 0.1887, 0.0445, 0.2937], ["S", "4e", 0.0637, 0.7426, 0.5121], ["Cl", "4e", 0.4376, 0.167, 0.6607]], "relaxed_in": "r²SCAN", "starting_structure": "a calculated one from the Materials Project"}, "ground_state": {"method": "r²SCAN", "program": "our DFT code", "energy_above_hull_meV_per_atom": 0, "band_gap_eV": 3.14, "magnetic_order_without_4f_moments": "none"}, "notes_on_the_results": {"notes": ["The remaining notes are on the crystal's structure and ground state.", "Only estimates put some other structures of this formula higher, so one may still be lower. They rest on stored DFT results in our DFT code's r²SCAN+rVV10 and VASP's r²SCAN, shifted by a fit to the scale of our DFT code's r²SCAN. Only the shift depends on structures that a learned potential relaxed."]}, "run_times": {"this_property": ["Our DFT code, HSE06 single point with band energies (12 atoms, 3×3×3 k-mesh, bands at 9 k-points): 2.0 min on 16 vCPUs (AMD EPYC)."]}}